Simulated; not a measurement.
{"formula": "Tl2BaPuBr8", "space_group": "P2/m", "property": "effective masses", "method": {"name": "r²SCAN+rVV10 without spin–orbit coupling or phonons, as the bare bands' conductivity masses, averaged over each edge's carriers at 300 K", "program": "The DFT code and BoltzTraP2 26.3.1"}, "notes": ["A carrier's mass is the harmonic mean over directions.", "The distance to the next band is the least at one k-point, among the states within 0.1 eV of the edge.", "The moments are held in their order, which a real crystal may have lost at 300 K. Another order, even of nearly the same energy, can halve or double a heavy mass.", "Values are capped at 50 mₑ. A heavier mass is only rough, and the interpolation's noise can make it far too light.", "In reality an actinide's 5f bands are much changed by spin–orbit coupling and by correlation, which are left out, so the figures for any edge that is made of them are only a rough guide.", "The remaining notes are on the crystal's structure and ground state.", "A partly filled 5f shell has several states in r²SCAN, and a calculation can end in one that is up to 0.1 eV per atom above the lowest, with another gap and another ranking of the magnetic orders.", "r²SCAN puts the filled 5f levels of plutonium too high and the empty ones too low, so the real gap may be much wider than r²SCAN's, as it was by 1.5 to 2 eV in our tests of three dioxides.", "r²SCAN+rVV10 can choose the wrong magnetic order, or give one to a crystal that really has none."], "caution": "Some of these results are doubtful; see the notes after them.", "structure": {"cell": {"a": 7.673, "b": 9.985, "c": 5.735, "beta": 103.12}, "sites": [["Tl", "2i", 0, 0.2458, 0], ["Ba", "1g", 0.5, 0, 0.5], ["Pu", "1h", 0.5, 0.5, 0.5], ["Br", "2m", 0.2534, 0, -0.039], ["Br", "2n", 0.2843, 0.5, 0.0479], ["Br", "4o", 0.2741, 0.283, 0.5495]], "relaxed_in": "r²SCAN+rVV10", "starting_structure": "a calculated one from the Alexandria database"}, "values": {"electron_mass_mₑ": "over 50", "electron_masses_by_direction_mₑ": {"along b": 49, "at 7° from a": "over 50", "at 7° from the normal to the ab plane": "over 50"}, "electron_density_of_states_mass_mₑ": 14, "effective_density_of_conduction_states_at_300_K_per_cm3": 1.3e+21, "distance_to_the_next_conduction_band_of_its_spin_eV": 0.07, "hole_mass_mₑ": 3.1, "hole_masses_by_direction_mₑ": {"along a": 1.8, "along b": 3.3, "normal to the ab plane": 12}, "hole_density_of_states_mass_mₑ": 4.9, "effective_density_of_valence_states_at_300_K_per_cm3": 2.7e+20, "distance_to_the_next_valence_band_of_its_spin_eV": 0.0}, "ground_state": {"method": "r²SCAN+rVV10", "program": "dft", "energy_above_hull_meV_per_atom": 81, "magnetic_order": "antiferromagnetic", "kind_of_order_is_decided_in_this_method": false}, "notes_on_the_results": {"notes": ["Electrons: 48.7 mₑ along b, 72 at 7° from a and 130 at 7° from the normal to the ab plane, with a harmonic mean of 71. Their density-of-states mass, with all bands and valleys, is 14.0 mₑ. At the edge's own wavevector, the next band of its spin lies 0.12 eV higher. Among the states within 0.1 eV of the edge, that vertical distance falls to about 0.07 eV.", "The gap of these bands, 0.55 eV, is well under HSE06's, 1.12, so their edges may be other states than the real ones, or have other shapes.", "The magnetic cell is twice as large as the crystal's primitive cell. That folds the bands, so the next band can be the same one, brought from another wavevector.", "The remaining notes are on the crystal's structure and ground state.", "The crystal's relaxation moved far from the starting structure.", "The ground state's moments on plutonium are the spins alone, without the orbital moments that spin–orbit coupling brings. The real moments on plutonium, and their order, may be quite different, or they may vanish.", "The magnetic order is undecided, since the lowest states are too close to rank with confidence."], "on_the_method": {"known_error": "We have no test on magnets or on bands as narrow as its electrons' and holes', whose masses depend strongly on the functional, and whose real carriers often hop as small polarons."}}, "run_times": {"this_property": ["r²SCAN+rVV10 single point with band energies, 6 runs (24 atoms, 48 k-points, spin-polarised): from 94 s (bands at 1 k-point) to 10 min (bands at 320 k-points) on 16 vCPUs (Intel Xeon), summing to 37 min.", "BoltzTraP2, band interpolation and Boltzmann transport (24 atoms, 16 bands, 445 irreducible k-points): 3 s on 4 vCPUs (AMD EPYC).", "Together these used 9.8 vCPU-hours."]}}